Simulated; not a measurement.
{"material": "amorphous SiO₂/largely crystalline HfO₂ with an oxide layer of 50% La and 50% U", "family": "dipole layers between amorphous silica and largely crystalline hafnia", "design": {"dopant": "U", "codopant": "La", "share": 50}, "added_cations_1e14_per_cm2": {"La": 3.63, "U": 3.63}, "method": "Learned potentials made this structure. NEP89 quenched the two films, and PET-MAD relaxed them, and then, with every mass set to 25 u, melted the middle of the stack at 5000 K, held it at 3200 K for 4.5 ps, cooled it to 1400 K in 9 ps and then to 100 K, and relaxed it. r²SCAN at 500 eV (PAW, Γ point, dipole correction) then relaxed it for up to 12 steps, towards 0.12 eV/Å. Atoms tagged 0 stayed where the potentials put them, and those tagged 2 moved as one body. The undoped stacks' and crystalline oxides' values were calculated beforehand in the DFT code, with the same PAW files. A threshold shift is the vacuum step of a blank, which is the same stack with a layer of HfO₂, less this stack's.", "check_against_measurements": "This method missed its check: for six elements, differences between mean shifts were 0.32 V off, where 0.25 was allowed and predicting no change gives 0.44. That supports a large change's direction, and not its size. The other quantities are unchecked. No measured shift was compared for U.", "limits": "There is no silicon channel, gate metal or fixed charge, and the layer was put at the interface by hand. The potentials have no explicit long-range electrostatics. PET-MAD's energies favour large dipoles more than r²SCAN's do, so it probably exaggerates differences between layers. The slab's free faces can set its gap. The melt's height is fixed by an assumed volume for each oxide, which the added thickness mostly repeats.", "note": "This is one small glass. Its step scatters from glass to glass by 0.6 to 1.2 V, depending on the layer, so only the mean of many is a prediction. A state's shares are as the DFT code divides it among the atoms, and another division would give other shares.", "zero_of_the_shifts": "The blank only adds HfO₂ to HfO₂, which should shift nothing, yet its vacuum step lies 0.26 ± 0.05 V from that of the stack with no layer, for an unknown cause. So the zero of these shifts is unsure by about that much, and those from the blank were mostly more negative than the measured ones.", "threshold_shift_of_all_cells_V": {"mean": -0.339, "standard_error": 0.064, "cells": 125, "mean_from_the_stack_with_no_layer": -0.081}, "r2SCAN": {"vacuum_step_hafnia_less_silica_eV": 0.176, "slab_gap_eV": 1.355, "highest_filled_state_shares": {"Si": 0.0, "O": 0.95, "Hf": 0.05, "La": 0.0, "U": 0.0}, "lowest_empty_state_shares": {"Si": 0.0, "O": 0.09, "Hf": 0.0, "La": 0.0, "U": 0.91}, "threshold_shift_V": -2.017, "largest_force_left_eV_per_angstrom": 0.111, "dopants": {"La": {"effective_coordination_number": 4.7, "oxygen_bond_angstrom": 2.383, "share_of_its_oxygens_on_Si": 0.48, "share_of_its_oxygens_on_Hf": 0.48}, "U": {"effective_coordination_number": 4.09, "oxygen_bond_angstrom": 1.991, "share_of_its_oxygens_on_Si": 0.2, "share_of_its_oxygens_on_Hf": 0.6}}, "Si_O_Si_bridges": 42, "oxygens_on_one_Si": 12, "O_O_bonds": 0}, "structure_from_the_learned_potentials": {"cell_angstrom": [10.5, 10.5, 30.0], "elements": "Si O O O O Si Si O O O Si O Si O O Si Si O Si Si O O O O O O O Si O O Si O O O O O O O Si O Si Si O O Si O Si O O O O Si O O O O Si O O O Si O O Si O O Si O O Si Si Si O O O O Hf O O Hf Hf O O O O O Hf O O O O O Hf O O O Hf O O O O O O Hf O O Hf Hf Hf O O O O O Hf O O Hf Hf Hf O O Hf O O Hf O O O O Hf Hf O O Hf O Hf O Hf Hf O Hf Hf O O O La O U O O O O O La O O La La U O O U O O U O O O O", "tags": "11111010010010001101010101001101001111001001101010010010000111100101101111211121121112111212112221221111212212122111111222222121212211222212222211111111111111111111111111", "positions_angstrom": [[7.088, 2.17, 15.197], [5.817, 8.756, 9.892], [0.525, 9.99, 12.132], [5.588, 5.513, 12.716], [7.275, 1.526, 13.664], [1.683, 9.349, 5.858], [9.139, 7.068, 9.498], [3.358, 4.165, 8.454], [4.925, 0.256, 5.616], [9.552, 6.322, 10.847], [9.61, 0.079, 6.042], [5.833, 0.377, 8.082], [3.736, 1.892, 11.368], [0.012, 7.313, 8.734], [5.95, 8.423, 5.286], [5.747, 9.278, 8.352], [7.79, 2.907, 9.763], [2.586, 2.363, 14.954], [7.364, 8.308, 6.13], [6.776, 1.191, 12.174], [2.105, 6.207, 7.701], [3.328, 6.559, 13.752], [8.967, 1.576, 5.864], [1.039, 7.681, 13.602], [4.511, 8.769, 7.407], [5.205, 1.734, 12.029], [7.072, 8.589, 7.714], [4.584, 9.181, 5.813], [7.628, 1.852, 10.981], [2.812, 0.648, 11.806], [1.116, 0.447, 8.163], [2.967, 3.323, 11.856], [8.209, 4.13, 6.554], [3.106, 8.949, 5.135], [8.105, 5.042, 12.44], [3.744, 9.981, 15.004], [6.447, 3.774, 9.611], [6.993, 10.097, 11.83], [8.014, 2.541, 6.786], [8.266, 6.064, 8.455], [7.05, 6.125, 13.02], [0.682, 6.831, 7.33], [0.907, 7.991, 6.251], [0.862, 2.109, 10.974], [7.094, 8.765, 10.964], [1.533, 2.036, 8.148], [0.391, 9.201, 13.566], [8.243, 2.182, 8.358], [1.577, 4.728, 10.038], [2.145, 10.183, 7.17], [6.48, 2.259, 6.379], [1.305, 0.53, 11.186], [10.131, 0.107, 7.6], [10.202, 5.732, 6.674], [5.555, 6.415, 18.516], [7.892, 6.78, 5.961], [8.597, 5.654, 6.905], [3.987, 2.076, 7.188], [8.492, 9.428, 5.723], [8.377, 8.414, 10.021], [1.419, 3.626, 11.244], [3.693, 6.398, 9.819], [9.027, 3.854, 10.248], [5.31, 1.259, 6.82], [0.48, 10.253, 5.164], [3.691, 1.948, 9.754], [3.064, 2.584, 8.386], [1.248, 10.411, 9.681], [6.949, 7.436, 11.926], [2.675, 5.5, 9.021], [1.86, 6.565, 14.458], [9.386, 4.849, 11.464], [0.729, 8.901, 17.631], [6.331, 3.605, 15.019], [1.95, 9.28, 23.051], [1.883, 3.352, 19.248], [5.092, 10.036, 16.47], [9.094, 4.511, 19.016], [8.949, 9.28, 23.05], [3.855, 6.574, 17.341], [1.916, 6.466, 20.617], [3.701, 8.954, 24.864], [4.23, 8.55, 17.948], [8.467, 9.227, 18.898], [0.067, 2.568, 20.803], [1.946, 1.308, 22.85], [0.469, 6.714, 17.522], [9.44, 1.302, 18.911], [3.529, 5.435, 21.163], [5.449, 4.029, 23.05], [5.456, 10.072, 19.43], [8.95, 4.032, 23.053], [8.937, 5.872, 20.518], [3.488, 0.449, 17.428], [3.699, 1.261, 24.804], [0.198, 6.513, 24.814], [3.701, 10.393, 23.333], [9.329, 4.807, 14.798], [7.2, 6.512, 24.809], [1.951, 4.032, 23.048], [8.954, 10.115, 16.162], [7.309, 0.182, 21.288], [3.644, 0.204, 21.158], [5.564, 1.123, 20.772], [0.202, 3.702, 24.863], [10.409, 7.165, 19.426], [5.449, 7.808, 24.44], [0.199, 10.395, 23.334], [8.726, 1.634, 20.76], [7.198, 3.702, 24.865], [4.144, 2.626, 20.55], [0.199, 8.956, 24.863], [8.947, 1.308, 22.853], [6.933, 2.483, 20.177], [3.316, 9.806, 19.308], [10.479, 2.141, 13.875], [6.317, 9.404, 14.564], [6.468, 8.299, 18.959], [2.12, 0.76, 15.902], [8.949, 7.808, 24.44], [8.951, 6.56, 22.856], [3.701, 6.512, 24.812], [5.449, 2.557, 24.439], [5.447, 1.307, 22.853], [0.199, 1.262, 24.806], [2.146, 2.06, 20.731], [7.198, 8.953, 24.864], [2.279, 8.394, 20.218], [5.447, 6.555, 22.856], [9.299, 8.872, 13.707], [8.95, 2.557, 24.439], [1.949, 7.809, 24.444], [1.966, 6.993, 16.05], [7.349, 4.928, 21.293], [0.2, 5.147, 23.341], [5.45, 9.279, 23.048], [3.7, 5.146, 23.338], [7.2, 1.261, 24.81], [0.082, 3.054, 18.601], [7.2, 5.144, 23.338], [1.948, 6.56, 22.859], [1.95, 2.557, 24.436], [7.201, 10.395, 23.336], [3.699, 3.703, 24.864], [9.196, 7.056, 16.579], [4.366, 8.777, 12.182], [5.436, 4.579, 20.186], [0.719, 1.945, 16.866], [8.163, 8.657, 15.44], [0.21, 4.602, 17.001], [8.458, 2.646, 15.969], [6.168, 1.167, 16.094], [4.774, 7.593, 15.631], [7.58, 7.254, 20.133], [4.06, 4.103, 14.394], [4.28, 4.933, 16.429], [0.305, 5.408, 21.257], [7.786, 4.951, 16.442], [5.685, 5.713, 10.312], [4.64, 8.253, 13.867], [7.271, 6.718, 14.495], [1.012, 10.065, 14.754], [10.326, 9.667, 19.209], [1.571, 4.983, 14.436], [0.259, 4.335, 12.154], [0.132, 3.398, 15.181], [1.672, 0.542, 19.45], [2.281, 6.183, 18.566], [6.712, 8.736, 17.028], [10.139, 10.328, 21.063]]}, "structure_after_r2SCAN": {"cell_angstrom": [10.5, 10.5, 30.0], "elements": "Si O O O O Si Si O O O Si O Si O O Si Si O Si Si O O O O O O O Si O O Si O O O O O O O Si O Si Si O O Si O Si O O O O Si O O O O Si O O O Si O O Si O O Si O O Si Si Si O O O O Hf O O Hf Hf O O O O O Hf O O O O O Hf O O O Hf O O O O O O Hf O O Hf Hf Hf O O O O O Hf O O Hf Hf Hf O O Hf O O Hf O O O O Hf Hf O O Hf O Hf O Hf Hf O Hf Hf O O O La O U O O O O O La O O La La U O O U O O U O O O O", "tags": "11111010010010001101010101001101001111001001101010010010000111100101101111211121121112111212112221221111212212122111111222222121212211222212222211111111111111111111111111", "positions_angstrom": [[6.898, 2.16, 15.161], [5.797, 8.748, 9.873], [0.361, 9.989, 12.059], [5.444, 5.518, 12.615], [7.169, 1.52, 13.644], [1.683, 9.349, 5.858], [9.13, 7.078, 9.498], [3.358, 4.165, 8.454], [4.925, 0.256, 5.616], [9.508, 6.32, 10.847], [9.61, 0.079, 6.042], [5.833, 0.377, 8.082], [3.641, 1.869, 11.365], [0.012, 7.313, 8.734], [5.95, 8.423, 5.286], [5.747, 9.278, 8.352], [7.723, 2.89, 9.74], [2.35, 2.351, 14.798], [7.364, 8.308, 6.13], [6.686, 1.18, 12.155], [2.105, 6.207, 7.701], [3.106, 6.607, 13.616], [8.967, 1.576, 5.864], [0.772, 7.648, 13.49], [4.511, 8.769, 7.407], [5.108, 1.702, 12.02], [7.072, 8.589, 7.714], [4.584, 9.181, 5.813], [7.532, 1.859, 10.966], [2.695, 0.642, 11.803], [1.116, 0.447, 8.163], [2.866, 3.296, 11.832], [8.209, 4.13, 6.554], [3.106, 8.949, 5.135], [7.958, 5.036, 12.352], [3.554, 10.007, 14.858], [6.374, 3.721, 9.495], [6.928, 10.096, 11.799], [8.014, 2.541, 6.786], [8.266, 6.064, 8.455], [6.901, 6.109, 12.955], [0.682, 6.831, 7.33], [0.907, 7.991, 6.251], [0.761, 2.103, 10.929], [7.058, 8.758, 10.954], [1.533, 2.036, 8.148], [0.165, 9.183, 13.479], [8.243, 2.182, 8.358], [1.549, 4.725, 10.013], [2.145, 10.183, 7.17], [6.48, 2.259, 6.379], [1.199, 0.524, 11.166], [10.131, 0.107, 7.6], [10.202, 5.732, 6.674], [5.362, 6.432, 18.352], [7.892, 6.78, 5.961], [8.597, 5.654, 6.905], [3.987, 2.076, 7.188], [8.492, 9.428, 5.723], [8.36, 8.419, 10.023], [1.33, 3.616, 11.204], [3.694, 6.406, 9.802], [8.937, 3.867, 10.215], [5.31, 1.259, 6.82], [0.48, 10.253, 5.164], [3.66, 1.928, 9.752], [3.064, 2.584, 8.386], [1.229, 10.394, 9.666], [6.868, 7.421, 11.875], [2.675, 5.5, 9.021], [1.644, 6.57, 14.341], [9.29, 4.844, 11.442], [0.496, 8.901, 17.519], [6.129, 3.584, 14.956], [1.646, 9.271, 22.911], [1.564, 3.361, 19.116], [4.839, 10.032, 16.387], [8.751, 4.516, 18.842], [8.644, 9.271, 22.909], [3.629, 6.598, 17.234], [1.617, 6.478, 20.506], [3.396, 8.944, 24.724], [3.962, 8.56, 17.838], [8.208, 9.226, 18.768], [-0.249, 2.555, 20.647], [1.642, 1.298, 22.709], [0.256, 6.704, 17.41], [9.144, 1.249, 18.77], [3.223, 5.445, 21.018], [5.145, 4.019, 22.91], [5.177, 10.096, 19.271], [8.646, 4.023, 22.913], [8.642, 5.869, 20.388], [3.23, 0.454, 17.3], [3.395, 1.252, 24.664], [-0.106, 6.504, 24.674], [3.397, 10.384, 23.193], [9.068, 4.791, 14.679], [6.896, 6.503, 24.669], [1.646, 4.022, 22.908], [8.743, 10.073, 16.055], [7.004, 0.161, 21.133], [3.345, 0.203, 21.008], [5.264, 1.13, 20.642], [-0.102, 3.693, 24.723], [10.127, 7.167, 19.28], [5.145, 7.798, 24.3], [-0.106, 10.386, 23.194], [8.417, 1.606, 20.626], [6.894, 3.693, 24.725], [3.838, 2.629, 20.406], [-0.106, 8.946, 24.723], [8.643, 1.299, 22.713], [6.637, 2.475, 20.053], [3.025, 9.82, 19.177], [10.206, 2.16, 13.79], [6.144, 9.39, 14.435], [6.242, 8.338, 18.872], [1.892, 0.764, 15.767], [8.644, 7.799, 24.3], [8.646, 6.55, 22.715], [3.397, 6.502, 24.672], [5.145, 2.547, 24.299], [5.143, 1.298, 22.713], [-0.105, 1.252, 24.666], [1.849, 2.072, 20.605], [6.893, 8.944, 24.724], [1.942, 8.421, 20.053], [5.143, 6.546, 22.716], [9.065, 8.901, 13.613], [8.645, 2.547, 24.299], [1.644, 7.8, 24.303], [1.742, 7.012, 15.927], [7.074, 4.913, 21.148], [-0.104, 5.138, 23.2], [5.146, 9.269, 22.907], [3.396, 5.136, 23.198], [6.896, 1.251, 24.67], [-0.226, 3.028, 18.474], [6.896, 5.134, 23.198], [1.644, 6.55, 22.718], [1.645, 2.547, 24.295], [6.896, 10.385, 23.196], [3.395, 3.693, 24.723], [8.948, 7.057, 16.492], [4.232, 8.806, 12.072], [5.147, 4.599, 20.07], [0.486, 1.953, 16.719], [7.929, 8.627, 15.353], [-0.06, 4.618, 16.906], [8.249, 2.652, 15.961], [5.963, 1.14, 16.022], [4.529, 7.665, 15.546], [7.301, 7.283, 20.064], [3.86, 4.088, 14.312], [4.093, 4.987, 16.301], [0.01, 5.4, 21.104], [7.576, 4.941, 16.433], [5.695, 5.682, 10.204], [4.455, 8.256, 13.751], [7.04, 6.721, 14.434], [0.797, 10.018, 14.672], [10.081, 9.649, 19.087], [1.392, 4.985, 14.352], [0.166, 4.321, 12.11], [-0.092, 3.414, 15.091], [1.371, 0.562, 19.293], [2.042, 6.198, 18.445], [6.478, 8.761, 16.917], [9.846, 10.292, 20.924]]}, "run_times": ["melt and quench of 2 cells with the learned potential PET-MAD, 64 runs (170 atoms): 2,102 to 7,234 s each on 4 vCPUs (AMD EPYC, Intel Xeon).", "r²SCAN relaxation, 128 runs (170 atoms): 391 to 4,549 s each on 16 vCPUs (AMD EPYC, Intel Xeon).", "HSE06 single point, 4 runs (170 atoms): 601 to 2,364 s each on 16 vCPUs (AMD EPYC, Intel Xeon)."]}